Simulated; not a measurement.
{"formula": "HgNiGe2O6", "space_group": "C2/c", "property": "effective masses", "method": {"name": "r²SCAN+U without spin–orbit coupling or phonons, as the bare bands' conductivity masses, averaged over each edge's carriers at 300 K", "program": "The DFT code and BoltzTraP2 26.3.1"}, "notes": ["A carrier's mass is the harmonic mean over directions.", "The distance to the next band is the least at one k-point, among the states within 0.1 eV of the edge.", "Spin–orbit coupling on its heavy atoms can change the masses markedly.", "The moments are held in their order, which a real crystal may have lost at 300 K. Another order, even of nearly the same energy, can halve or double a heavy mass.", "These masses can depend strongly on the U, and with the same U two codes differed by a quarter in one of our tests. Real carriers in such a crystal may hop as small polarons, which are left out.", "Coordinates of k are in the reciprocal axes of the conventional cell.", "The remaining notes are on the crystal's structure and ground state.", "In our tests on oxides of divalent Mn or Ni, the gap in r²SCAN with a U was mostly too narrow, by up to 1.8 eV.", "r²SCAN+U can choose the wrong magnetic order, or give one to a crystal that really has none."], "caution": "Some of these results are doubtful; see the notes after them.", "values": {"electron_mass_mₑ": 0.34, "electron_masses_by_direction_mₑ": {"at 19° from the normal to the ab plane": 0.28, "along b": 0.37, "at 19° from a": 0.4}, "electron_density_of_states_mass_mₑ": 0.34, "effective_density_of_conduction_states_at_300_K_per_cm3": 5e+18, "conduction_bottom_at": "Γ", "distance_to_the_next_conduction_band_of_its_spin_eV": 2.14, "hole_mass_mₑ": 5.3, "hole_masses_by_direction_mₑ": {"at 24° from [101]": 3.4, "along b": 6.4, "at 10° from [10−1]": 9.2}, "hole_density_of_states_mass_mₑ": 8.1, "effective_density_of_valence_states_at_300_K_per_cm3": 5.7e+20, "valence_top_at": "near k = (0.3, 0.01, −0.3)", "distance_to_the_next_valence_band_of_its_spin_eV": 0.09}, "structure": {"cell": {"a": 10.143, "b": 9.274, "c": 5.479, "beta": 108.16}, "sites": [["Hg", "4e", 0, 0.2178, 0.25], ["Ni", "4e", 0, 0.5888, 0.25], ["Ge", "8f", 0.2065, 0.0889, 0.7672], ["O", "8f", 0.1139, 0.425, 0.1263], ["O", "8f", 0.1278, 0.2527, 0.647], ["O", "8f", 0.1383, 0.0373, 0.0143]], "relaxed_in": "r²SCAN+U (U = 2.4 eV on Ni)", "starting_structure": "a calculated one from the Alexandria database"}, "ground_state": {"method": "r²SCAN+U", "program": "dft", "energy_above_hull_meV_per_atom": 30, "magnetic_order": "antiferromagnetic"}, "notes_on_the_results": {"on_the_method": {"known_error": "We have no test on magnets or on bands as narrow as its holes', whose masses depend strongly on the functional and the U, and whose real carriers often hop as small polarons."}}, "run_times": {"this_property": ["r²SCAN+U single point with band energies, 7 runs (20 atoms, 168 k-points, spin-polarised): from 24 s (bands at 66 k-points) to 3.2 min (bands at 320 k-points) on 16 vCPUs, summing to 13 min.", "BoltzTraP2, band interpolation and Boltzmann transport (20 atoms, 8 bands, 551 irreducible k-points): 29 s on 4 vCPUs (AMD EPYC).", "Together these used 3.4 vCPU-hours."]}}